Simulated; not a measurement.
{"formula": "K2Hf2O5", "space_group": "Pnna", "property": "phonon spectrum", "method": {"name": "harmonic phonons by finite displacements in r²SCAN", "program": "The DFT code for the forces and phonopy 4.13 for the interpolation, with our own scripts for the force constants and sums", "known_error": "In our tests of r²SCAN on insulators without moments, the highest optical frequency at Γ, without any longitudinal shift, was typically 1.3% from the measured one (91 crystals) and the entropy at 298 K 1.2% (62), with nine in ten within about 6 and 4%, but one soft polar mode was 30% too low."}, "notes": ["The force constants are from frozen waves at 8 distinct wavevectors, on a superlattice that is at least 11 Å across.", "The LO–TO splitting is from Born charges and ε∞ found by perturbation theory with r²SCAN.", "The optical frequencies at Γ are without the shift of the longitudinal modes.", "The sums over the modes are given whether or not the crystal survives to each temperature, and leave out anharmonicity and thermal expansion.", "An instability between the calculated wavevectors could be missed, as could a weak one to a uniform strain.", "The Debye temperature is that of a Debye spectrum with the same mean frequency, and can lie far from the usual one, which rests on the sound waves.", "The dispersion's lines are in the reciprocal axes of the conventional cell, and run from Γ up to the wave that doubles the primitive cell. A point with * is interpolated, which is least sure for the lowest branches, and can make a real mode imaginary. At ζ = 0 the longitudinal modes have their shift for that direction. Only the lowest and the highest modes are listed, and … stands for the rest.", "Wavevectors q are in the reciprocal axes of the conventional cell.", "The values leave out spin–orbit coupling.", "The remaining notes are on the crystal's structure and ground state.", "The gap in r²SCAN is typically 20 to 30% too narrow, by our tests."], "structure": {"cell": {"a": 5.812, "b": 10.7, "c": 8.692}, "sites": [["K", "8e", 0.0678, 0.1668, 0.0751], ["Hf", "8e", 0.0324, 0.0763, 0.6598], ["O", "4c", 0.25, 0, 0.2456], ["O", "4c", 0.25, 0, 0.8245], ["O", "4d", 0.4932, 0.25, 0.25], ["O", "8e", 0.1276, 0.6066, 0.9493]], "relaxed_in": "r²SCAN", "starting_structure": "a calculated one from the Materials Project"}, "values": {"has_imaginary_modes": false, "highest_frequency_cm-1": 787, "optical_frequencies_at_gamma_cm-1": [41, 55, 59, 63, 70, 70, 76, 77, 77, 83, 88, 96, 97, 97, 98, 98, 102, 103, 107, 114, 124, 125, 131, 147, 147, 148, 150, 152, 156, 163, 164, 165, 167, 177, 179, 187, 191, 196, 197, 201, 204, 204, 209, 212, 215, 221, 224, 226, 236, 237, 238, 249, 249, 262, 265, 270, 275, 280, 280, 296, 299, 309, 312, 325, 333, 333, 336, 344, 355, 376, 389, 396, 406, 407, 413, 414, 419, 420, 429, 435, 445, 448, 448, 452, 457, 461, 465, 506, 511, 513, 518, 521, 523, 555, 560, 567, 588, 591, 675, 700, 719, 741, 749, 759, 772], "highest_longitudinal_frequency_at_gamma_cm-1": 773, "frequencies_at_zone_boundary_cm-1": {"q = (0, 1/2, 0)": [34, 34, 45, 45, 65, 65, 70, 70, 71, 71, 82, 82, 88, 88, 89, 89, 93, 93, 105, 105, 106, 106, 119, 119, 124, 124, 131, 131, 152, 152, 156, 156, 166, 166, 174, 174, 180, 180, 187, 187, 193, 193, 197, 197, 205, 205, 222, 222, 224, 224, 228, 228, 241, 241, 251, 251, 262, 262, 275, 275, 279, 279, 300, 300, 301, 301, 333, 333, 344, 344, 361, 361, 394, 394, 398, 398, 412, 412, 422, 422, 431, 431, 441, 441, 447, 447, 458, 458, 465, 465, 508, 508, 521, 521, 522, 522, 557, 557, 576, 576, 697, 697, 699, 699, 756, 756, 772, 772], "q = (0, 0, 1/2)": [39, 39, 48, 48, 53, 53, 61, 61, 67, 67, 71, 71, 83, 83, 98, 98, 99, 99, 108, 108, 114, 114, 119, 119, 120, 120, 137, 137, 152, 152, 157, 157, 159, 159, 181, 181, 182, 182, 187, 187, 199, 199, 204, 204, 209, 209, 213, 213, 219, 219, 228, 228, 240, 240, 242, 242, 271, 271, 272, 272, 280, 280, 301, 301, 304, 304, 329, 329, 349, 349, 355, 355, 385, 385, 405, 405, 412, 412, 420, 420, 429, 429, 431, 431, 444, 444, 454, 454, 490, 490, 518, 518, 522, 522, 533, 533, 550, 550, 590, 590, 667, 667, 707, 707, 752, 752, 759, 759], "q = (0, 1/2, 1/2)": [46, 46, 48, 48, 51, 51, 61, 61, 65, 65, 80, 80, 83, 83, 94, 94, 99, 99, 105, 105, 112, 112, 122, 122, 129, 129, 147, 147, 156, 156, 158, 158, 160, 160, 166, 166, 168, 168, 184, 184, 191, 191, 200, 200, 207, 207, 217, 217, 218, 218, 232, 232, 241, 241, 248, 248, 262, 262, 277, 277, 288, 288, 298, 298, 312, 312, 334, 334, 343, 343, 354, 354, 370, 370, 410, 410, 413, 413, 414, 414, 425, 425, 433, 433, 446, 446, 462, 462, 492, 492, 514, 514, 522, 522, 534, 534, 537, 537, 580, 580, 693, 693, 699, 699, 747, 747, 765, 765], "q = (1/2, 1/2, 1/2)": [47, 47, 57, 57, 63, 63, 65, 65, 77, 77, 85, 85, 92, 92, 96, 96, 111, 111, 115, 115, 117, 117, 126, 126, 132, 132, 134, 134, 148, 148, 149, 149, 164, 164, 165, 165, 172, 172, 177, 177, 191, 191, 201, 201, 201, 201, 213, 213, 227, 227, 240, 240, 240, 240, 256, 256, 273, 273, 276, 276, 280, 280, 293, 293, 336, 336, 342, 342, 351, 351, 365, 365, 393, 393, 399, 399, 400, 400, 418, 418, 423, 423, 425, 425, 443, 443, 446, 446, 501, 501, 503, 503, 533, 533, 546, 546, 555, 555, 564, 564, 660, 660, 676, 676, 767, 767, 780, 780], "q = (1/2, 0, 0)": [49, 49, 60, 60, 69, 69, 76, 76, 81, 81, 89, 89, 91, 91, 95, 95, 106, 106, 113, 113, 120, 120, 126, 126, 128, 128, 133, 133, 137, 137, 149, 149, 157, 157, 171, 171, 172, 172, 183, 183, 192, 192, 202, 202, 204, 204, 208, 208, 235, 235, 238, 238, 246, 246, 252, 252, 262, 262, 273, 273, 277, 277, 298, 298, 336, 336, 341, 341, 352, 352, 372, 372, 381, 381, 396, 396, 400, 400, 427, 427, 438, 438, 441, 441, 455, 455, 458, 458, 470, 470, 480, 480, 533, 533, 546, 546, 552, 552, 587, 587, 625, 625, 720, 720, 745, 745, 787, 787], "q = (1/2, 0, 1/2)": [51, 51, 53, 53, 72, 72, 80, 80, 86, 86, 86, 86, 90, 90, 94, 94, 102, 102, 112, 112, 119, 119, 127, 127, 129, 129, 132, 132, 141, 141, 149, 149, 154, 154, 162, 162, 174, 174, 195, 195, 197, 197, 199, 199, 204, 204, 209, 209, 234, 234, 235, 235, 239, 239, 258, 258, 270, 270, 271, 271, 278, 278, 295, 295, 332, 332, 345, 345, 348, 348, 371, 371, 393, 393, 398, 398, 402, 402, 415, 415, 422, 422, 426, 426, 444, 444, 446, 446, 496, 496, 509, 509, 536, 536, 541, 541, 552, 552, 583, 583, 622, 622, 720, 720, 743, 743, 786, 786], "q = (1/2, 1/2, 0)": [54, 54, 54, 54, 66, 66, 66, 66, 85, 85, 85, 85, 96, 96, 96, 96, 111, 111, 111, 111, 121, 121, 121, 121, 129, 129, 129, 129, 142, 142, 142, 142, 164, 164, 164, 164, 180, 180, 180, 180, 194, 194, 194, 194, 206, 206, 206, 206, 236, 236, 236, 236, 247, 247, 247, 247, 273, 273, 273, 273, 287, 287, 287, 287, 337, 337, 337, 337, 356, 356, 356, 356, 395, 395, 395, 395, 412, 412, 412, 412, 442, 442, 442, 442, 456, 456, 456, 456, 474, 474, 474, 474, 541, 541, 541, 541, 562, 562, 562, 562, 670, 670, 670, 670, 775, 775, 775, 775]}, "dispersion_cm-1": {"(ζ, 0, 0)": {"ζ = 0": [0, 0, 0, 41, 55, 59, 63, 70, 76, 76, 77, 77, 83, 88, 96, 97, 97, "…", 741, 749, 752, 759, 772], "ζ = 1/4*": [37, 37, 49, 57, 62, 62, 67, 76, 78, 80, 84, 85, 85, 90, 91, "…", 729, 735, 749, 780, 780], "ζ = 1/2": [49, 49, 60, 60, 69, 69, 76, 76, 81, 81, 89, 89, 91, 91, 95, 95, 106, 106, 113, 113, 120, 120, 126, 126, 128, 128, 133, 133, 137, 137, "…", 587, 587, 625, 625, 720, 720, 745, 745, 787, 787]}, "(0, ζ, 0)": {"ζ = 0": [0, 0, 0, 44, 55, 59, 64, 70, 70, 76, 77, 77, 83, 88, 96, 97, 97, "…", 719, 749, 759, 772, 773], "ζ = 1/4*": [19, 24, 40, 44, 56, 60, 67, 71, 72, 73, 76, 80, 84, 88, 92, 92, "…", 713, 752, 758, 772, 773], "ζ = 1/2": [34, 34, 45, 45, 65, 65, 70, 70, 71, 71, 82, 82, 88, 88, 89, 89, 93, 93, 105, 105, 106, 106, 119, 119, 124, 124, 131, 131, 152, 152, "…", 576, 576, 697, 697, 699, 699, 756, 756, 772, 772]}, "(0, 0, ζ)": {"ζ = 0": [0, 0, 0, 41, 55, 63, 70, 70, 75, 76, 77, 77, 83, 88, 96, 97, 97, "…", 719, 741, 750, 759, 772], "ζ = 1/4*": [23, 29, 39, 44, 52, 54, 61, 68, 72, 72, 72, 80, 83, 86, 90, "…", 715, 745, 752, 757, 768], "ζ = 1/2": [39, 39, 48, 48, 53, 53, 61, 61, 67, 67, 71, 71, 83, 83, 98, 98, 99, 99, 108, 108, 114, 114, 119, 119, 120, 120, 137, 137, 152, 152, "…", 590, 590, 667, 667, 707, 707, 752, 752, 759, 759]}}, "density_of_states": {"bin_width_cm-1": 40, "percent_of_modes": [0, 9, 12, 9, 10, 9, 7, 4, 5, 5, 7, 5, 4, 5, 2, 0, 1, 2, 2, 2]}, "mean_frequency_cm-1": 296, "mean_frequency_by_element_cm-1": {"K": 136, "Hf": 162, "O": 413}, "debye_temperature_of_the_mean_frequency_K": 568, "widest_gap_cm-1": 0, "zero_point_energy_meV_per_atom": 55.0, "vibrational_free_energy_meV_per_atom": {"50 K": 55, "100 K": 52, "200 K": 39, "298 K": 18, "600 K": -86, "1000 K": -280}, "vibrational_entropy_J_per_K_mol_atoms": {"50 K": 2.4, "100 K": 7.5, "200 K": 17.1, "298 K": 24.6, "600 K": 40.2, "1000 K": 52.5}, "isochoric_heat_capacity_J_per_K_mol_atoms": {"50 K": 4.7, "100 K": 10.3, "200 K": 17.2, "298 K": 20.4, "600 K": 23.6, "1000 K": 24.4}, "isochoric_specific_heat_at_298_K_J_per_g_K": 0.357, "mean_on_site_force_constant_N_per_m": {"K": 53, "Hf": 391, "O": 188}, "rms_displacement_along_one_axis_at_298_K_Å": {"K": 0.143, "Hf": 0.067, "O": 0.088}, "rms_displacement_along_one_axis_at_0_K_Å": {"K": 0.063, "Hf": 0.029, "O": 0.057}, "rms_displacement_by_axis_at_298_K_Å": {"K": {"a": 0.134, "b": 0.13, "c": 0.162}, "Hf": {"a": 0.066, "b": 0.067, "c": 0.068}, "O": {"a": 0.089, "b": 0.087, "c": 0.088}}}, "ground_state": {"method": "r²SCAN", "program": "dft", "energy_above_hull_meV_per_atom": 5, "magnetic_order": "none"}, "notes_on_the_results": {"notes": ["The zone's boundary is listed only where a wave doubles the cell. The softest mode there has 61% of its kinetic energy on Hf, 27% on K and 12% on O, and moves the atoms mostly along a. K moves furthest.", "The spectrum has no gap wider than 6 cm⁻¹."]}, "run_times": {"this_property": ["r²SCAN single point (36 atoms, 32 k-points): 40 s on 4 vCPUs (AMD EPYC).", "r²SCAN single point, 129 runs: from 16 s (36 atoms, 32 k-points) to 2.9 min (72 atoms, 16 k-points) on 16 vCPUs, summing to 2.1 h.", "r²SCAN DFPT permittivity and Born charges with their ground state (36 atoms, 24 k-points, further k-points of its own for the field's response): 37 s on 16 vCPUs (Intel Xeon).", "phonopy, phonon spectrum and thermal properties from given force constants (36 atoms): 10 s on 4 vCPUs (AMD EPYC).", "phonopy, phonon density of states from given force constants (36 atoms): 4 s on 4 vCPUs (AMD EPYC).", "phonopy, phonon dispersion from given force constants (36 atoms): 3 s on 4 vCPUs (AMD EPYC).", "Together these used 35 vCPU-hours."]}}